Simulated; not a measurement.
{"formula": "Si3N4", "space_group": "Fd-3m", "property": "lattice thermal conductivity", "of": {"temperature_K": 600}, "method": {"name": "the phonons' Boltzmann equation with three-phonon, four-phonon and isotope scattering, and wave-like tunnelling between branches, on forces from r²SCAN", "program": "The DFT code, phono3py 4.13 and FourPhonon 1.3, with our own scripts for the force constants", "known_error": "In our test of r²SCAN near 300 K on 44 crystals that are bonded in three dimensions, it lay typically 13% above single crystals' measured values and 50% above polycrystals', and one in ten was off by a factor of 2."}, "notes": ["The conductivity is a mean over directions, for the perfect lattice as it is at 0 K, whether or not that survives to this temperature.", "The force constants were fitted to the forces in 44 randomly displaced supercells, with Born charges found by perturbation theory with r²SCAN.", "The strongest bonds set the cubic forces' share, which says little of a loosely held atom.", "The carriers' medians are weighted by the heat that each mode carries, and that of the free path needn't be the product of the other two. These medians follow whichever modes still carry the heat, so more scattering can raise them.", "Branches are counted from the lowest at each wavevector.", "The phonons' mesh has 729 wavevectors, and a listed mode's share of the heat is that of all its equivalent wavevectors together. The modes nearest Γ also stand for the longer waves that the mesh misses, so their shares, and those of the lowest frequencies, depend on the mesh.", "Tunnelling between branches is in the conductivity, and is left out of the shares of the heat and of the medians.", "The grains' walls are taken to scatter every phonon.", "An element's sites are numbered in the order in which the structure lists them.", "Wavevectors q are in the reciprocal axes of the conventional cell.", "The remaining notes are on the crystal's structure and ground state.", "The gap in r²SCAN is typically 20 to 30% too narrow, by our tests."], "values": {"conductivity_W_per_m_K": 44, "isotopically_pure_conductivity_W_per_m_K": 44, "conductivity_in_100_nm_grains_W_per_m_K": 25, "frequency_below_which_heat_is_carried_in_100_nm_grains_cm-1": {"50%": 269, "90%": 564}, "percent_of_heat_by_the_lowest_three_branches_in_100_nm_grains": 61, "lattice_thermal_diffusivity_mm2_per_s": 10, "isochoric_heat_capacity_MJ_per_m3_K": 4.17, "heat_carriers": {"median_free_path_nm": 60, "median_speed_km_per_s": 8.1, "median_lifetime_ps": 5.8, "percent_of_heat_capacity_that_carries_half_the_heat": 0.91}, "frequency_below_which_heat_is_carried_cm-1": {"50%": 192, "90%": 503}, "percent_of_heat_by_frequency_cm-1": {"0 to 100": 17, "100 to 200": 35, "200 to 300": 21, "300 to 400": 9, "400 to 500": 8, "500 to 600": 6, "over 600": 4}, "percent_of_heat_by_branch": {"1": 21, "2": 30, "3": 24, "4": 1, "5": 0, "6": 4, "7 to 42": 19}, "modes_that_carry_the_most_heat": [{"branch": 3, "at": "q = (1/9, 1/9, 1/9)", "equivalent_wavevectors": 8, "frequency_cm-1": 116, "speed_km_per_s": 14, "lifetime_ps": 27, "percent_of_heat": 8.6}, {"branch": 1, "at": "q = (2/9, 0, 0)", "equivalent_wavevectors": 6, "frequency_cm-1": 89, "speed_km_per_s": 9.1, "lifetime_ps": 45, "percent_of_heat": 4.4}, {"branch": 2, "at": "q = (2/9, 0, 0)", "equivalent_wavevectors": 6, "frequency_cm-1": 89, "speed_km_per_s": 9.1, "lifetime_ps": 45, "percent_of_heat": 4.4}, {"branch": 1, "at": "q = (1/9, 1/9, 1/9)", "equivalent_wavevectors": 8, "frequency_cm-1": 63, "speed_km_per_s": 7.5, "lifetime_ps": 40, "percent_of_heat": 3.8}, {"branch": 2, "at": "q = (1/9, 1/9, 1/9)", "equivalent_wavevectors": 8, "frequency_cm-1": 63, "speed_km_per_s": 7.5, "lifetime_ps": 40, "percent_of_heat": 3.8}, {"branch": 2, "at": "q = (2/9, 2/9, 0)", "equivalent_wavevectors": 12, "frequency_cm-1": 126, "speed_km_per_s": 9.1, "lifetime_ps": 23, "percent_of_heat": 3.6}, {"branch": 2, "at": "q = (1/3, 1/9, 1/9)", "equivalent_wavevectors": 24, "frequency_cm-1": 138, "speed_km_per_s": 8.2, "lifetime_ps": 15, "percent_of_heat": 3.6}, {"branch": 3, "at": "q = (1/3, 1/9, 1/9)", "equivalent_wavevectors": 24, "frequency_cm-1": 204, "speed_km_per_s": 13, "lifetime_ps": 5.3, "percent_of_heat": 3.0}], "heat_capacity_weighted_anharmonic_linewidth_percent_of_frequency": 0.77, "cubic_forces_at_classical_thermal_displacements_percent_of_harmonic": 13, "four_phonon_percent_of_heat_carrying_phonons_scattering": 4, "tunnelling_percent_of_conductivity": 3}, "structure": {"origin_choice": 2, "cell": {"a": 7.73}, "sites": [["Si", "8a", 0.125, 0.125, 0.125], ["Si", "16d", 0.5, 0.5, 0.5], ["N", "32e", 0.2574, 0.2574, 0.2574]], "relaxed_in": "r²SCAN", "starting_structure": "a calculated one from the Open Quantum Materials Database"}, "ground_state": {"method": "r²SCAN", "program": "dft", "energy_above_hull_meV_per_atom": 161, "magnetic_order": "none"}, "notes_on_the_results": {"notes": ["The conductivity would be 5% higher without four-phonon scattering, and unchanged in the relaxation-time approximation.", "Our own correction for the longest sound waves, which phono3py's mesh samples poorly, gives 13% of the conductivity.", "Tunnelling isn't calculated again for the mean values without four-phonon scattering, with one isotope of each element and in grains, but is held at 1.3 W/(m K).", "By the fitted force constants, the lowest optical mode at Γ is 319 cm⁻¹, with 92% of its kinetic energy on Si (92% on Si2); and the lowest mode of the waves that double the cell, at L, is 232 cm⁻¹, moving the atoms mostly across the wavevector, with 65% of its kinetic energy on Si (55% on Si2 and 10% on Si1) and 35% on N.", "A separate calculation of its harmonic spectrum, by frozen waves, found no imaginary mode at its own wavevectors.", "The remaining notes are on the crystal's structure and ground state.", "The crystal lies 161 meV per atom above another structure of this formula, a measured one (COD 2102550) in space group P6_3/m."]}, "run_times": {"this_property": ["Drawing of randomly displaced supercells: 1 s on 4 vCPUs (AMD EPYC).", "r²SCAN single point, 30 runs: from 4 s (70 atoms, 2×2×2 k-mesh) to 11 s (56 atoms, 12 k-points) on 16 vCPUs (AMD EPYC), summing to 3.8 min.", "r²SCAN single point, 18 runs: from 7 s (42 atoms, 9 k-points) to 14 s (70 atoms, 6 k-points) on 4 vCPUs (AMD EPYC), summing to 3.3 min.", "r²SCAN DFPT permittivity and Born charges with their ground state (14 atoms, 5×5×5 k-mesh, further k-points of its own for the field's response): 9 s on 4 vCPUs (AMD EPYC).", "phono3py and FourPhonon, phonon Boltzmann transport with three-phonon scattering and randomly sampled four-phonon processes, after a fit of force constants to given forces (14 atoms, 729 three-phonon q-points): 92 s on 16 vCPUs (AMD EPYC).", "Together these used 99 vCPU-minutes."]}}